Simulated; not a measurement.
{"formula": "SrRuO3", "space_group": "P2_1/m", "property": "surface energy and band edges", "of": {"face": "(0 0 1)", "termination": "O, with Sr at 1.07 Å beneath it as cut"}, "method": {"name": "r²SCAN on a slab, with HSE06 for the band edges that are marked so", "program": "dft", "known_error": "Magnets with a gap are untested, and on ten faces of other crystals ionisation energies were on average 0.8 eV too low in r²SCAN and 0.4 eV off in HSE06, and up to 1.7 and 1.1 too low."}, "notes": ["The band edges are the crystal's own, and leave out the face's states in the gap.", "The moments are sizes, for each element's outermost atoms, however deep those lie. Each is within a sphere whose radius is about 0.4 of its atom's shortest bond, so a change in that bond at the face changes the value by that alone.", "The cut breaks 19.9 Sr–O (2.45 Å) bonds per nm², for the two new faces together.", "The slab's atoms weren't shaken in DFT, so any distortion that orders the orbitals at the face may have been missed. In our tests with a U on six faces whose ions have a choice of orbitals, shaking lowered two surface energies, by 12 and 23%.", "The slab is bare and stoichiometric. A learned potential (PET-OMat) chose its cut and starting positions, from which r²SCAN relaxed it, with its middle held. A reconstruction may have been missed.", "The remaining notes are on the crystal's structure and ground state.", "r²SCAN can choose the wrong magnetic order, or give one to a crystal that really has none."], "caution": "Some of these results are doubtful; see the notes after them.", "structure": {"cell": {"a": 6.19, "b": 3.241, "c": 6.656, "beta": 101.65}, "sites": [["Sr", "2e", 0.1771, 0.25, 0.2772], ["Ru", "2e", 0.6689, 0.25, 0.1635], ["O", "2e", 0.1388, 0.25, 0.8735], ["O", "2e", 0.5487, 0.25, 0.8483], ["O", "2e", 0.7573, 0.25, 0.4417]], "relaxed_in": "r²SCAN", "starting_structure": "a calculated one from the Alexandria database", "slab": {"atoms": 40, "thickness_A": 26.1, "surface_cell": {"a": 3.24, "b": 6.19, "gamma": 90.0}}}, "values": {"surface_energy_J_per_m2": 1.33, "ionisation_energy_eV": 5.01, "electron_affinity_eV": 3.96, "ionisation_energy_hse06_eV": 5.98, "electron_affinity_hse06_eV": 3.52, "gap_at_face_eV": 0.88, "filled_surface_states_above_valence_top_eV": 0.17, "tensile_surface_stress_averaged_over_directions_N_per_m": 0.4, "outer_atoms_move_out_from_slab_middle_A": {"O": -0.11}, "moment_within_spheres_of_topmost_atoms_μB": {"O": 0.52, "Ru": 0.81}, "their_moment_within_spheres_in_the_crystal_μB": {"O": 0.32, "Ru": 0.97}}, "ground_state": {"method": "r²SCAN", "program": "dft", "energy_above_hull_meV_per_atom": 67, "magnetic_order": "antiferromagnetic"}, "notes_on_the_results": {"notes": ["Those differ slightly, which adds to the error of any difference between the runs, and can by itself fail a check.", "The surface energy isn't converged with thickness, or else the two slabs' spins or orbitals are in different states: a thinner slab gives 1.59 J/m².", "The slab was started in the crystal's magnetic order, and no other was tried, but the spins of some O and Ru atoms near a face turned over.", "The surface stress isn't converged with thickness: a thinner slab gives 2.4 N/m.", "Another cut of this face gives 1.16 J/m².", "The remaining notes are on the crystal's structure and ground state.", "The crystal lies 67 meV per atom above another structure of this formula, one from the Materials Project in space group Pnma.", "Without a U, the gap in r²SCAN of a compound with moments on an open d shell can be several times too narrow.", "The ground state leaves out spin–orbit coupling, which is strong on Ru, and can change or remove the moments, and with them the order and any gap."]}, "run_times": {"this_property": ["The learned potential PET-OMat, first guess at the structure, which DFT may not use (20 atoms): 14 s on 4 vCPUs (Intel Xeon).", "The learned potential PET-OMat, screening and relaxations of candidate slabs, 4 runs: from 39 s (at most 96 atoms, 1 face) to 5.5 min (at most 96 atoms, 12 faces) on 16 vCPUs, summing to 11 min.", "r²SCAN relaxation in a fixed cell, 11 runs (spin-polarised, cell with vacuum): from 12 s (20 atoms, 15 k-points, 5 steps) to 16 min (120 atoms, 18 k-points, 9 steps) on 16 vCPUs, summing to 48 min.", "r²SCAN single point, 17 runs (spin-polarised): from 9 s (20 atoms, 56 k-points) to 25 min (120 atoms, 32 k-points, cell with vacuum) on 16 vCPUs (Intel Xeon), summing to 58 min.", "r²SCAN single point, 3 runs (20 atoms, cell with vacuum): from 14 s (15 k-points) to 41 s (45 k-points) on 4 vCPUs (Intel Xeon), summing to 73 s.", "r²SCAN single point with band energies, 5 runs (spin-polarised, cell with vacuum): from 81 s (40 atoms, 45 k-points, bands at 28 k-points) to 12 min (120 atoms, 32 k-points, bands at 17 k-points) on 16 vCPUs, summing to 27 min.", "r²SCAN single point with band energies (20 atoms, 30 k-points, bands at 1 k-point, spin-polarised): 19 s on 4 vCPUs (Intel Xeon).", "HSE06 single point with band energies (20 atoms, 30 k-points, bands at 5 k-points, spin-polarised): 96 s on 16 vCPUs (Intel Xeon).", "HSE06 single point, 2 runs (80 atoms, 6 k-points, spin-polarised, cell with vacuum): 12 to 26 min each on 32 vCPUs (Intel Xeon).", "HSE06 single point, 3 runs (cell with vacuum): from 35 s (20 atoms, 15 k-points) to 4.7 min (40 atoms, 10 k-points, spin-polarised) on 16 vCPUs (Intel Xeon), summing to 7.2 min.", "r²SCAN relaxation in a fixed cell, 2 runs (20 atoms, 15 k-points, spin-polarised, cell with vacuum, 7 steps): 3.4 to 3.9 min each on 16 vCPUs (Intel Xeon).", "Together these used 63 vCPU-hours.", "These runs were for 5 cuts of its faces together."]}}